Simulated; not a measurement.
{"formula": "Cu2MnSiS4", "space_group": "Pmn2_1", "property": "relaxed structure and formation energy", "method": {"name": "r²SCAN", "program": "dft", "known_error": "On compounds other than oxides and halides in our tests, it missed measured formation enthalpies by 0.06 eV per atom and volumes by 1.6% on average. Its competing phases and elements may have used any of our builds. Put on one zero, their energies agreed within 0.13 meV per atom in nine of ten, but about one magnetic run in fifty ended in another state."}, "notes": ["A learned potential took the relaxation's first steps, and DFT finished it. No distortion of lower symmetry was looked for, except any that an order of spins or orbitals brings, so the crystal may be unstable against one.", "The hull is built from a list of measured and predicted phases of these elements, in the same method. Most of those were relaxed by a learned potential and then loosely by DFT, which in a few left the potential's cell as it was.", "In our tests the cohesive energies of 22 transition metals missed by 0.4 eV per atom on average, and a compound carries its elements' errors in proportion.", "A label such as S1 counts that element's sites, in the structure's order.", "Its gap is called direct or indirect in the zone of the magnetic cell, which is twice as large as the crystal's primitive cell and folds its bands.", "r²SCAN can choose the wrong magnetic order, or give one to a crystal that really has none."], "caution": "Some of these results are doubtful; see the notes after them.", "values": {"formation_energy_eV_per_atom": -0.714, "energy_above_hull_meV_per_atom": 0, "cohesive_energy_eV_per_atom": 4.15, "band_gap_eV": 1.66, "gap_is_direct": false, "least_direct_gap_eV": 1.68, "density_g_per_cm3": 3.82, "volume_Å3_per_atom": 18.4, "magnetic_order": "antiferromagnetic", "kind_of_order_is_decided_in_this_method": true, "net_moment_μB_per_formula_unit": 0.0, "dimensions_of_bonding": 3, "is_polar": true, "nearest_neighbours_Å": {"Si–S": 2.14, "Cu–S": 2.28, "Mn–S": 2.4}, "neighbours": {"Cu": "4 S at 2.28 to 2.32 Å [CuS₄ tetrahedron, angles 104 to 113°]", "Mn": "4 S (1 at 2.40, 1 at 2.42 and 2 at 2.44 Å) [MnS₄ tetrahedron]", "Si": "4 S (3 at 2.14 and 1 at 2.15 Å) [SiS₄ tetrahedron]", "S1": "1 Si at 2.14 Å, 2 Cu at 2.30 Å and 1 Mn at 2.42 Å", "S2": "1 Si at 2.15 Å, 2 Cu at 2.29 Å and 1 Mn at 2.40 Å", "S3": "1 Si at 2.14 Å, 2 Cu at 2.28 and 2.32 Å and 1 Mn at 2.44 Å"}, "shortest_distances_of_other_pairs_Å": {"Cu–Mn": 3.59, "Cu–Si": 3.68, "Cu–Cu": 3.72, "Mn–Si": 3.74}, "lowest_mixture_of_other_formulas": [{"formula": "Cu4MnSi2S7", "space_group": "C2", "share_of_atoms": 0.875, "formation_energy_eV_per_atom": -0.646, "structure_is_by_analogy": true}, {"formula": "MnS", "space_group": "F-43m", "share_of_atoms": 0.125, "formation_energy_eV_per_atom": -1.12, "structure_is_from": "the Materials Project"}], "energy_above_that_mixture_meV_per_atom": -9}, "measured": ["The measured magnetic order of its Mn atoms is antiferromagnetic, at 2 K, by neutron diffraction, on a powder (Messegee et al., “Multifunctional Cu2TSiS4 (T = Mn and Fe): Polar Semiconducting Antiferromagnets with Nonlinear Optical Property”).", "The measured ordered moment of its Mn atoms is 4.1 ± 0.1 μB, at 2 K, by neutron diffraction, on a powder (Messegee et al., Inorganic Chemistry, 2023).", "The measured Néel temperature of its Mn atoms is 8 K, from the magnetic susceptibility, on a polycrystal (Messegee et al., “Multifunctional Cu2TSiS4 (T = Mn and Fe): Polar Semiconducting Antiferromagnets with Nonlinear Optical Property”).", "The measured Weiss temperature is −12.5 K, from the magnetic susceptibility, on a polycrystal (Messegee et al., “Multifunctional Cu2TSiS4 (T = Mn and Fe): Polar Semiconducting Antiferromagnets with Nonlinear Optical Property”).", "A real order can be non-collinear, or repeat over a longer distance than any of the few arrangements that are calculated.", "An ordered moment that is measured by neutrons includes the orbital part, and in an antiferromagnet is lowered by zero-point fluctuations of the spins, while a calculated one is the spin within a sphere.", "Measured: density 3.8 g/cm³ (orthorhombic).", "Measured: density 3.7431 g/cm³ (orthorhombic, calculated from X-ray cell)."], "structure": {"cell": {"a": 7.49, "b": 6.38, "c": 6.16}, "sites": [["Cu", "4b", 0.2485, 0.1764, 0], ["Mn", "2a", 0, 0.3441, 0.4913], ["Si", "2a", 0, 0.6762, 0.9909], ["S", "2a", 0, 0.3569, 0.8838], ["S", "2a", 0, 0.6904, 0.3388], ["S", "4b", 0.2312, 0.8364, 0.8696]], "relaxed_in": "r²SCAN", "before_relaxation": {"source": "a calculated one from the Materials Project", "space_group": "Pmn2_1", "cell": {"a": 7.507, "b": 6.413, "c": 6.184}, "sites": [["Cu", "4b", 0.2483, 0.1775, 0], ["Mn", "2a", 0, 0.3452, 0.4902], ["Si", "2a", 0, 0.6756, 0.9897], ["S", "2a", 0, 0.3569, 0.8794], ["S", "2a", 0, 0.6877, 0.3389], ["S", "4b", 0.2331, 0.8361, 0.8706]]}}, "notes_on_the_results": {"notes": ["Through its 4 S, Cu shares corners with 4 Cu (Cu–S–Cu 108 to 112°), 4 Mn and 4 Si. Through its 4 S, Mn shares corners with 8 Cu and 4 Si. Through its 4 S, Si shares corners with 8 Cu and 4 Mn.", "The formation energy is relative to fcc Cu, antiferromagnetic δ-Mn (lower in r²SCAN than its usual form), diamond Si and orthorhombic S₈.", "The MnS in the mixture lies 45 meV per atom below its usual form, which is in space group Fm-3m (COD 9008675).", "Another structure of this formula, one from Alexandria in space group I-42m, is level with the crystal, and has nearly the same volume.", "The relaxed crystal is itself among the listed phases, one from the Materials Project, and the Materials Project or the COD lists a sample in its space group.", "Without a U, the gap in r²SCAN of a compound with moments on an open d shell can be several times too narrow."]}, "run_times": {"relaxation_and_ground_state": ["r²SCAN single point, 8 runs (spin-polarised): from 17 s (16 atoms, 36 k-points, light settings) to 46 s (32 atoms, 18 k-points, light settings) on 4 vCPUs (AMD EPYC), summing to 3.4 min.", "r²SCAN single point, 9 runs (spin-polarised): from 14 s (32 atoms, 16 k-points, light settings) to 51 s (32 atoms, 80 k-points) on 16 vCPUs (AMD EPYC), summing to 3.1 min.", "r²SCAN relaxation (16 atoms, 36 k-points, spin-polarised, 5 steps): 13 s on 16 vCPUs (AMD EPYC).", "r²SCAN single point with band energies, 2 runs (32 atoms, 80 k-points, spin-polarised): 61 s (bands at 20 k-points) and 2.0 min (bands at 75 k-points) on 16 vCPUs (AMD EPYC).", "Together these used 1.9 vCPU-hours."]}}